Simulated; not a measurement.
{"formula": "Rh2PtZn", "space_group": "Cm", "property": "plasma frequency and Fermi velocity", "method": {"name": "r²SCAN", "program": "The DFT code and BoltzTraP2 26.3.1", "known_error": "In our tests on 28 metals, its plasma frequencies missed the measured ones by 13% in the median and were mostly too high, most of all in the magnets Fe and FeSn, at 1.7 and 2.6 times the measured."}, "notes": ["BoltzTraP2 interpolated the bands from 2646 irreducible k-points. The sums over the Fermi surface are at 300 K, without spin–orbit coupling. The plasma frequency is Drude's, unscreened. All electrons are taken to have one mean free path λ, which isn't calculated. Correlations that make electrons heavier are left out."], "structure": {"cell": {"a": 8.944, "b": 2.734, "c": 4.672, "beta": 100.65}, "sites": [["Rh", "2a", 0, 0, 0], ["Rh", "2a", 0.2522, 0, 0.779], ["Pt", "2a", 0.4982, 0, 0.504], ["Zn", "2a", 0.7483, 0, 0.2689]], "relaxed_in": "r²SCAN", "starting_structure": "a calculated one from the Alexandria database"}, "values": {"plasma_frequency_eV": 5.21, "rms_fermi_velocity_1e5_m_per_s": 4.24, "resistivity_times_mean_free_path_1e-16_ohm_m2": 8.73, "lowest_plasma_frequency_eV": 3.53, "highest_plasma_frequency_eV": 6.48, "resistivity_times_mean_free_path_along_best_axis_1e-16_ohm_m2": 5.73, "resistivity_times_mean_free_path_along_worst_axis_1e-16_ohm_m2": 14.7}, "ground_state": {"method": "r²SCAN", "program": "dft", "energy_above_hull_meV_per_atom": 70, "magnetic_order": "none"}, "notes_on_the_results": {"notes": ["The plasma frequency is 6.48 eV along b, 5.18 at 8° from c and 3.53 at 8° from the normal to the bc plane, with a root mean square of 5.21. On their own k-mesh, these sums have 0.81 states per eV and atom at the Fermi level.", "The resistivity times λ is 5.73 × 10⁻¹⁶ Ω m² along b, 9.87 at 22° from c and 14.7 at 3° from [101], with a harmonic mean of 8.73."]}, "run_times": {"this_property": ["r²SCAN single point with band energies, 3 runs (4 atoms, 900 k-points): from 38 s (bands at 320 k-points) to 48 s (bands at 348 k-points) on 4 vCPUs (Intel Xeon), summing to 2.1 min.", "r²SCAN single point with band energies, 3 runs (4 atoms, 900 k-points): from 7 s (bands at 1,323 k-points) to 24 s (bands at 914 k-points) on 16 vCPUs, summing to 54 s.", "BoltzTraP2, band interpolation and Boltzmann transport, 3 runs (4 atoms, 7 bands): from 7 s (348 irreducible k-points) to 42 s (2,646 irreducible k-points) on 4 vCPUs, summing to 58 s.", "Together these used 27 vCPU-minutes."]}}